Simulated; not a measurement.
{"formula": "CaCu2F11", "space_group": "I4/mcm", "property": "magnetic ground state among collinear orders", "method": {"name": "r²SCAN", "program": "dft", "known_error": "On insulators without a U in our tests, it told rightly whether a magnet has a net moment or is an antiferromagnet in 124 of 135, missed measured ordered moments by 0.4 μB on average, and gave an order to 9 of 22 that really have none. Its competing phases and elements may have used any of our builds. Put on one zero, their energies agreed within 0.13 meV per atom in nine of ten, but about one magnetic run in fifty ended in another state."}, "notes": ["The moments are spins alone, and a site's is that within a sphere whose radius is about 0.4 of its atom's shortest bond.", "A label such as F1 counts that element's sites, in the structure's order.", "DFT overbinds the F₃⁻ ion. In our test of the free ion, F⁻ and F₂ bind by 1.03 eV in CCSD(T), but by 1.76 in r²SCAN and 1.24 in HSE06. So a crystal that holds it can seem more stable than it is, by about that difference for each ion. In our tests on three salts of Br₃⁻ and I₃⁻, which are measured from the solid halogens, r²SCAN and HSE06 differed by under 0.1 eV, against 0.6 to 0.7 for those of F₃⁻."], "caution": "Some of these results are doubtful; see the notes after them.", "values": {"magnetic_order": "antiferromagnetic", "kind_of_order_is_decided_in_this_method": true, "net_moment_μB_per_formula_unit": 0.0, "site_moments_μB": {"Cu": [0.32, -0.32], "F1": [0.31, -0.31], "F2": [0.24, -0.24]}, "list_of_orders": [{"order": "the ground state's order (spins opposed in all of the Cu–Cu pairs at 4.47 Å, none at 5.08 Å and all at 6.07 Å)", "energy_meV_per_magnetic_atom": -3.7}, {"order": "spins opposed in all of the Cu–Cu pairs at 4.47 Å, all at 5.08 Å and none at 6.07 Å", "energy_meV_per_magnetic_atom": -3.6}, {"order": "spins opposed in half of the Cu–Cu pairs at 4.47 Å, half at 5.08 Å and all at 6.07 Å", "energy_meV_per_magnetic_atom": -1.9}, {"order": "spins opposed in half of the Cu–Cu pairs at 4.47 Å, half at 5.08 Å and none at 6.07 Å", "energy_meV_per_magnetic_atom": -1.8}, {"order": "parallel spins", "energy_meV_per_magnetic_atom": 0}]}, "structure": {"cell": {"a": 8.766, "c": 9.86}, "sites": [["Ca", "4a", 0, 0, 0.25], ["Cu", "8h", 0.2009, 0.7009, 0], ["F", "4d", 0, 0.5, 0], ["F", "8h", 0.3546, 0.8546, 0], ["F", "32m", 0.0939, 0.2072, 0.3744]], "relaxed_in": "r²SCAN", "starting_structure": "a calculated one from the Alexandria database"}, "ground_state": {"method": "r²SCAN", "program": "dft", "energy_above_hull_meV_per_atom": 132}, "notes_on_the_results": {"notes": ["By their coarse meshes of k-points, the list's energies can be several meV off.", "Spins are opposed in all of the Cu–Cu pairs at 4.47 Å and in none at 4.98 Å.", "This is the lowest state found from ten collinear starts. The list's distances and energies, per Cu, are from rougher runs with fewer k-points, on the structure relaxed from parallel spins. With the two compared states relaxed and with the full k-points, this state lies 3.8 meV per Cu below parallel spins. The list leaves out further states, from −0.1 up.", "Without a U, the gap in r²SCAN of a compound with moments on an open d shell can be several times too narrow."]}}